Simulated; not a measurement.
{"formula": "Rb2BaNp2O7", "space_group": "I4/mmm", "property": "relaxed structure and formation energy", "method": {"name": "r²SCAN", "program": "dft", "known_error": "On compounds of Pa to Cm in our tests, with or without rVV10, it missed over 50 measured formation enthalpies by 0.07 to 0.08 eV per atom and 147 volumes by 2.2% on average."}, "notes": ["A learned potential took the relaxation's first steps, and DFT finished it. No distortion of lower symmetry was looked for, except any that an order of spins or orbitals brings, so the crystal may be unstable against one.", "The values with spin–orbit coupling rest on a further run, with no atom moved and the spins started along c. All the others leave it out. With Pa to Cm we haven't tested the coupling's effect on the formation energy against measurement, and it can differ much between functionals and between programs.", "The hull is built from a list of measured and predicted phases of these elements, in the same method. Most of those were relaxed by a learned potential and then loosely by DFT, which in a few left the potential's cell as it was.", "In our tests the cohesive energies of Th to Cm missed by up to 1 eV per atom.", "A label such as O1 counts that element's sites, in the structure's order.", "The formation energy is relative to bcc Rb, bcc Ba, α-Np and O₂ molecules.", "Our list of phases has no other structure of this formula, so none was compared.", "A partly filled 5f shell has several states in r²SCAN, and a calculation can end in one that is up to 0.1 eV per atom above the lowest, with another gap and another ranking of the magnetic orders.", "The moments on neptunium are the spins alone, without the orbital moment, which opposes the spin and is usually as large or larger. The real moments on neptunium, and their order, may be quite different, or they may vanish.", "Neptunium has no stable isotope, so this crystal is radioactive.", "With spin–orbit coupling a gap in r²SCAN is usually too narrow, so it needn't be nearer the real one than the gap without.", "r²SCAN can choose the wrong magnetic order, or give one to a crystal that really has none."], "structure": {"cell": {"a": 4.387, "c": 22.496}, "sites": [["Rb", "4e", 0, 0, 0.1903], ["Ba", "2a", 0, 0, 0], ["Np", "4e", 0, 0, 0.4042], ["O", "2b", 0, 0, 0.5], ["O", "4e", 0, 0, 0.3174], ["O", "8g", 0, 0.5, 0.0872]], "relaxed_in": "r²SCAN", "before_relaxation": {"source": "a calculated one from the Alexandria database", "space_group": "I4/mmm", "cell": {"a": 4.383, "c": 22.955}, "sites": [["Rb", "4e", 0, 0, 0.1916], ["Ba", "2a", 0, 0, 0], ["Np", "4e", 0, 0, 0.4049], ["O", "2b", 0, 0, 0.5], ["O", "4e", 0, 0, 0.3187], ["O", "8g", 0, 0.5, 0.0872]]}}, "values": {"formation_energy_eV_per_atom": -3.001, "energy_above_hull_meV_per_atom": 9, "cohesive_energy_eV_per_atom": 5.68, "band_gap_eV": 0.63, "gap_is_direct": false, "least_direct_gap_eV": 0.88, "density_g_per_cm3": 6.86, "volume_Å3_per_atom": 18.04, "magnetic_order": "antiferromagnetic", "kind_of_order_is_decided_in_this_method": true, "net_moment_μB_per_formula_unit": 0.0, "formation_energy_with_spin_orbit_eV_per_atom": -3.025, "band_gap_with_spin_orbit_eV": 0.42, "dimensions_of_bonding": 3, "is_polar": false, "nearest_neighbours_Å": {"Np–O": 1.95, "Rb–O": 2.86, "Ba–O": 2.94}, "neighbours": {"Rb": "9 O (1 at 2.86, 4 at 3.11 and 4 at 3.19 Å)", "Ba": "12 O (8 at 2.94 and 4 at 3.10 Å) [BaO₁₂ cuboctahedron]", "Np": "6 O (1 at 1.95, 1 at 2.16 and 4 at 2.20 Å) [NpO₆ octahedron, uneven bonds, angles 85 to 95°]", "O1": "2 Np at 2.16 Å (180° apart) and 4 Ba at 3.10 Å", "O2": "1 Np at 1.95 Å and 5 Rb (1 at 2.86 and 4 at 3.11 Å)", "O3": "2 Np at 2.20 Å (170° apart), 2 Ba at 2.94 Å and 2 Rb at 3.19 Å"}, "shortest_distances_of_other_pairs_Å": {"Rb–Np": 3.76, "Ba–Np": 3.78}, "lowest_mixture_of_other_formulas": [{"formula": "Rb2NpO4", "space_group": "I4/mmm", "share_of_atoms": 0.583, "formation_energy_eV_per_atom": -2.708, "structure_is_from": "the Materials Project"}, {"formula": "BaNpO3", "space_group": "Pnma", "share_of_atoms": 0.417, "formation_energy_eV_per_atom": -3.433, "structure_is_by_analogy": true}], "energy_above_that_mixture_meV_per_atom": 9}, "notes_on_the_results": {"notes": ["Through its 12 O, Ba shares faces with 4 Ba and 8 Np, and corners with 4 Ba. Through its 6 O, Np shares faces with 4 Ba, and corners with 5 Np (Np–O–Np 170 to 180°). That count leaves out Rb.", "A distortion to a lower symmetry strains the crystal by up to 0.5% and shifts atoms by up to 0.04 Å, which is averaged out in the structure that is given. Before that averaging, Np has 6 O at 1.95 to 2.21 Å.", "The band gap is indirect, from Γ to the zone-boundary point k = (0.5, 0.5, 0). The least direct gap lies at the zone-boundary point k = (0, 0, 1). r²SCAN puts the filled 5f levels of neptunium too high and the empty ones too low, so the real gap may be much wider than r²SCAN's, as it was by 1.5 to 2 eV in our tests of three dioxides. Here k is in the reciprocal axes of the conventional cell."]}, "run_times": {"relaxation_and_ground_state": ["The learned potential PET-OMat, first guess at the structure, which DFT may not use (12 atoms): 7 s on 4 vCPUs (AMD EPYC).", "r²SCAN single point, 5 runs (12 atoms): from 9 s (128 k-points, light settings) to 30 s (200 k-points, spin-polarised, light settings) on 4 vCPUs (AMD EPYC), summing to 1.8 min.", "r²SCAN single point, 22 runs (spin-polarised): from 15 s (12 atoms, 49 k-points) to 3.3 min (24 atoms, 120 k-points) on 16 vCPUs, summing to 22 min.", "r²SCAN relaxation, 2 runs (spin-polarised): 91 s (12 atoms, 243 k-points, 8 steps) and 3.1 min (24 atoms, 60 k-points, 6 steps) on 16 vCPUs (Intel Xeon).", "r²SCAN single point with band energies, 3 runs (12 atoms, 200 k-points, spin-polarised): from 67 s (bands at 32 k-points) to 2.2 min (bands at 166 k-points) on 16 vCPUs (Intel Xeon), summing to 4.9 min.", "r²SCAN single point with band energies (12 atoms, 60 k-points, bands at 10 k-points, spin-polarised): 2.7 min on 4 vCPUs (Intel Xeon).", "r²SCAN+SOC single point with band energies, 2 runs (12 atoms, 60 k-points): 2.9 min (bands at 10 k-points) and 5.7 min (with a search for the band edges over many further k-points) on 16 vCPUs.", "Together these used 11 vCPU-hours."]}}